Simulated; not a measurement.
{"series": "Ions by the loss of OMe from MMe(OMe)2, in the gas", "what_changes": "the central atom, M", "about": "These values are gathered from the members' own records, and the series may have further members that aren't given here. A pair of members is compared in the methods that have both. The methods disagree on it if two put it in opposite orders, each by more than any stated margin, and it's otherwise too close to tell if one is within that margin. Signs are counted likewise. A percentage is null where the mean size is within the margin. Agreement between methods doesn't show that they're right.", "quantities": [{"quantity": "the threshold at 0 K of dissociative attachment, with the electron on what is lost, in eV", "methods_and_checks": ["A threshold is the least energy that an electron has to bring for the parts at rest, with no barrier or resonance calculated, and a negative one means that the step gives out energy. Single points in PySCF, in a triple-zeta basis with diffuse functions (quadruple zeta for CCSD(T)), on ωB97X-D3(BJ) structures, with a shared spin–orbit shift and, unless the value is vertical, zero-point energy. A member may never have been made. Each ion has the lowest form that any start reached. Other isomers weren't searched for, and may lie lower. Thresholds of attachment aren't checked against measurements."], "members": [{"member": "e⁻ + BMe(OMe)2 → BMe(OMe) + OCH3⁻", "ωB97M-V": 4.29, "PBE0-D3(BJ)": 4.1, "r²SCAN-D4": 4.0, "B2GP-PLYP-D3(BJ)": 4.2, "CCSD(T)": 4.25}, {"member": "e⁻ + AlMe(OMe)2 → AlMe(OMe) + OCH3⁻", "ωB97M-V": 3.49, "PBE0-D3(BJ)": 3.25, "r²SCAN-D4": 3.23, "B2GP-PLYP-D3(BJ)": 3.43, "CCSD(T)": 3.47}, {"member": "e⁻ + GaMe(OMe)2 → GaMe(OMe) + OCH3⁻", "ωB97M-V": 2.34, "PBE0-D3(BJ)": 2.26, "r²SCAN-D4": 2.21, "B2GP-PLYP-D3(BJ)": 2.4, "CCSD(T)": 2.47}, {"member": "e⁻ + InMe(OMe)2 → InMe(OMe) + OCH3⁻", "ωB97M-V": 1.59, "PBE0-D3(BJ)": 1.48, "r²SCAN-D4": 1.41, "B2GP-PLYP-D3(BJ)": 1.58, "CCSD(T)": 1.65}, {"member": "e⁻ + SiMe(OMe)2 → SiMe(OMe) + OCH3⁻", "ωB97M-V": 1.67, "PBE0-D3(BJ)": 1.92, "r²SCAN-D4": 2.0, "B2GP-PLYP-D3(BJ)": 1.87, "CCSD(T)": 1.8}, {"member": "e⁻ + GeMe(OMe)2 → GeMe(OMe) + OCH3⁻", "ωB97M-V": 0.57, "PBE0-D3(BJ)": 0.7, "r²SCAN-D4": 0.75, "B2GP-PLYP-D3(BJ)": 0.68, "CCSD(T)": 0.65}, {"member": "e⁻ + SnMe(OMe)2 → SnMe(OMe) + OCH3⁻", "ωB97M-V": 0.3, "PBE0-D3(BJ)": 0.36, "r²SCAN-D4": 0.43, "B2GP-PLYP-D3(BJ)": 0.29, "CCSD(T)": 0.32}], "agreement": {"margin": 0.05, "all methods": {"on_each_member's_sign": {"agree": 7, "disagree": 0}, "on_each_pair's_order": {"agree": 21, "disagree": 0}}, "PBE0-D3(BJ) against ωB97M-V": {"on_each_member's_sign": {"agree": 7, "disagree": 0}, "on_each_pair's_order": {"agree": 21, "disagree": 0}, "mean_difference": -0.0257, "mean_absolute_difference_as_percent_of_the_mean_size": 7.4, "mean_absolute_difference_in_changes_between_members_as_percent_of_their_mean_size": 12.3}, "r²SCAN-D4 against ωB97M-V": {"on_each_member's_sign": {"agree": 7, "disagree": 0}, "on_each_pair's_order": {"agree": 21, "disagree": 0}, "mean_difference": -0.0314, "mean_absolute_difference_as_percent_of_the_mean_size": 10.5, "mean_absolute_difference_in_changes_between_members_as_percent_of_their_mean_size": 16.4}, "B2GP-PLYP-D3(BJ) against ωB97M-V": {"on_each_member's_sign": {"agree": 7, "disagree": 0}, "on_each_pair's_order": {"agree": 21, "disagree": 0}, "mean_difference": 0.0286, "mean_absolute_difference_as_percent_of_the_mean_size": 3.8, "mean_absolute_difference_in_changes_between_members_as_percent_of_their_mean_size": 6.9}, "CCSD(T) against ωB97M-V": {"on_each_member's_sign": {"agree": 7, "disagree": 0}, "on_each_pair's_order": {"agree": 21, "disagree": 0}, "mean_difference": 0.0514, "mean_absolute_difference_as_percent_of_the_mean_size": 3.4, "mean_absolute_difference_in_changes_between_members_as_percent_of_their_mean_size": 4.7}}}, {"quantity": "the threshold at 0 K of dissociative ionisation, in eV", "methods_and_checks": ["A threshold is the least energy that an electron has to bring for the parts at rest, with no barrier or resonance calculated, and a negative one means that the step gives out energy. Single points in PySCF, in a triple-zeta basis with diffuse functions (quadruple zeta for CCSD(T)), on ωB97X-D3(BJ) structures, with a shared spin–orbit shift and, unless the value is vertical, zero-point energy. A member may never have been made. Each ion has the lowest form that any start reached. Other isomers weren't searched for, and may lie lower. The check that follows covers only the members that are marked as within it. On 16 measured thresholds of dissociative ionisation (of halomethanes, three hydrides and three carbonyls), ωB97M-V is off by a mean of 0.25 eV (2.1%), which passes the limit of 3% that was set beforehand, as do its trends."], "members": [{"member": "e⁻ + BMe(OMe)2 → BMe(OMe)⁺ + OCH3 + 2 e⁻", "ωB97M-V": 11.33, "PBE0-D3(BJ)": 11.28, "r²SCAN-D4": 11.25, "B2GP-PLYP-D3(BJ)": 11.34, "CCSD(T)": 11.52}, {"member": "e⁻ + AlMe(OMe)2 → AlMe(OMe)⁺ + OCH3 + 2 e⁻", "ωB97M-V": 11.2, "PBE0-D3(BJ)": 11.1, "r²SCAN-D4": 11.15, "B2GP-PLYP-D3(BJ)": 11.25, "CCSD(T)": 11.39}, {"member": "e⁻ + GaMe(OMe)2 → GaMe(OMe)⁺ + OCH3 + 2 e⁻", "ωB97M-V": 10.36, "PBE0-D3(BJ)": 10.23, "r²SCAN-D4": 10.29, "B2GP-PLYP-D3(BJ)": 10.42, "CCSD(T)": 10.6}, {"member": "e⁻ + InMe(OMe)2 → InMe(OMe)⁺ + OCH3 + 2 e⁻", "ωB97M-V": 9.63, "PBE0-D3(BJ)": 9.44, "r²SCAN-D4": 9.47, "B2GP-PLYP-D3(BJ)": 9.62, "CCSD(T)": 9.79}, {"member": "e⁻ + SiMe(OMe)2 → SiMe(OMe)⁺ + OCH3 + 2 e⁻", "ωB97M-V": 11.06, "PBE0-D3(BJ)": 11.06, "r²SCAN-D4": 11.05, "B2GP-PLYP-D3(BJ)": 11.17, "CCSD(T)": 11.32}, {"member": "e⁻ + GeMe(OMe)2 → GeMe(OMe)⁺ + OCH3 + 2 e⁻", "ωB97M-V": 10.28, "PBE0-D3(BJ)": 10.2, "r²SCAN-D4": 10.21, "B2GP-PLYP-D3(BJ)": 10.35, "CCSD(T)": 10.51}, {"member": "e⁻ + SnMe(OMe)2 → SnMe(OMe)⁺ + OCH3 + 2 e⁻", "ωB97M-V": 9.85, "PBE0-D3(BJ)": 9.69, "r²SCAN-D4": 9.71, "B2GP-PLYP-D3(BJ)": 9.82, "CCSD(T)": 10.0}], "agreement": {"margin": 0.05, "all methods": {"on_each_member's_sign": {"agree": 7, "disagree": 0}, "on_each_pair's_order": {"agree": 19, "disagree": 0, "too_close_to_tell": 2}}, "PBE0-D3(BJ) against ωB97M-V": {"on_each_member's_sign": {"agree": 7, "disagree": 0}, "on_each_pair's_order": {"agree": 19, "disagree": 0, "too_close_to_tell": 2}, "mean_difference": -0.101, "mean_absolute_difference_as_percent_of_the_mean_size": 1.0, "mean_absolute_difference_in_changes_between_members_as_percent_of_their_mean_size": 9.8}, "r²SCAN-D4 against ωB97M-V": {"on_each_member's_sign": {"agree": 7, "disagree": 0}, "on_each_pair's_order": {"agree": 21, "disagree": 0}, "mean_difference": -0.0829, "mean_absolute_difference_as_percent_of_the_mean_size": 0.8, "mean_absolute_difference_in_changes_between_members_as_percent_of_their_mean_size": 7.5}, "B2GP-PLYP-D3(BJ) against ωB97M-V": {"on_each_member's_sign": {"agree": 7, "disagree": 0}, "on_each_pair's_order": {"agree": 21, "disagree": 0}, "mean_difference": 0.0371, "mean_absolute_difference_as_percent_of_the_mean_size": 0.5, "mean_absolute_difference_in_changes_between_members_as_percent_of_their_mean_size": 7.3}, "CCSD(T) against ωB97M-V": {"on_each_member's_sign": {"agree": 7, "disagree": 0}, "on_each_pair's_order": {"agree": 21, "disagree": 0}, "mean_difference": 0.203, "mean_absolute_difference_as_percent_of_the_mean_size": 1.9, "mean_absolute_difference_in_changes_between_members_as_percent_of_their_mean_size": 6.2}}}, {"quantity": "the threshold at 0 K of dissociative attachment, with the electron on what remains, in eV", "methods_and_checks": ["A threshold is the least energy that an electron has to bring for the parts at rest, with no barrier or resonance calculated, and a negative one means that the step gives out energy. Single points in PySCF, in a triple-zeta basis with diffuse functions (quadruple zeta for CCSD(T)), on ωB97X-D3(BJ) structures, with a shared spin–orbit shift and, unless the value is vertical, zero-point energy. A member may never have been made. Each ion has the lowest form that any start reached. Other isomers weren't searched for, and may lie lower. Thresholds of attachment aren't checked against measurements."], "members": [{"member": "e⁻ + BMe(OMe)2 → BMe(OMe)⁻ + OCH3", "PBE0-D3(BJ)": 5.46}, {"member": "e⁻ + AlMe(OMe)2 → AlMe(OMe)⁻ + OCH3", "ωB97M-V": 3.8, "PBE0-D3(BJ)": 3.62, "r²SCAN-D4": 3.69, "B2GP-PLYP-D3(BJ)": 3.93, "CCSD(T)": 3.84}, {"member": "e⁻ + GaMe(OMe)2 → GaMe(OMe)⁻ + OCH3", "ωB97M-V": 2.33, "PBE0-D3(BJ)": 2.28, "r²SCAN-D4": 2.26, "B2GP-PLYP-D3(BJ)": 2.52, "CCSD(T)": 2.52}, {"member": "e⁻ + InMe(OMe)2 → InMe(OMe)⁻ + OCH3", "ωB97M-V": 1.32, "PBE0-D3(BJ)": 1.22, "r²SCAN-D4": 1.18, "B2GP-PLYP-D3(BJ)": 1.38, "CCSD(T)": 1.41}, {"member": "e⁻ + SiMe(OMe)2 → SiMe(OMe)⁻ + OCH3", "ωB97M-V": 3.13, "PBE0-D3(BJ)": 3.07, "r²SCAN-D4": 3.09, "B2GP-PLYP-D3(BJ)": 3.31, "CCSD(T)": 3.24}, {"member": "e⁻ + GeMe(OMe)2 → GeMe(OMe)⁻ + OCH3", "ωB97M-V": 1.71, "PBE0-D3(BJ)": 1.64, "r²SCAN-D4": 1.63, "B2GP-PLYP-D3(BJ)": 1.85, "CCSD(T)": 1.83}, {"member": "e⁻ + SnMe(OMe)2 → SnMe(OMe)⁻ + OCH3", "ωB97M-V": 1.1, "PBE0-D3(BJ)": 1.02, "r²SCAN-D4": 1.04, "B2GP-PLYP-D3(BJ)": 1.17, "CCSD(T)": 1.18}]}]}